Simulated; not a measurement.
{"formula": "CuInTe2", "space_group": "I-42d", "property": "the elastic constants, and the bulk, shear and Young's moduli", "method": {"name": "small strains, starting from the crystal as relaxed in r²SCAN", "program": "VASP 6.6.1", "run_in": "r²SCAN", "as_run": ["VASP strained the relaxed crystal, in r²SCAN."], "in_general": "The cell is strained slightly along each independent direction, its atoms are relaxed, and the elastic constants are read from the stresses, in the ground state's own method and magnetic order. The moduli are Hill's means for a dense polycrystal at 0 K. They say how a perfect crystal gives at first, and nothing of when it yields or breaks. Our DFT code, VASP or ABINIT gives the forces and stresses, and our own scripts fit the constants to them. Outside our DFT code they also relax the atoms, and they correct VASP's stress for its cutoff."}, "notes": ["VASP strained the relaxed crystal, in r²SCAN."], "caution": "Some of these results are doubtful; see the notes after them.", "values": {"bulk_modulus_in_GPa": null, "shear_modulus_in_GPa": null, "Young's_modulus_in_GPa": null}, "structure": {"cell": {"a": 6.238, "c": 12.449}, "sites": [["Cu", "4a", 0, 0, 0], ["In", "4b", 0, 0, 0.5], ["Te", "8d", 0.2164, 0.25, 0.125]], "relaxed_in": "r²SCAN", "starting_structure": "a measured one from the Crystallography Open Database"}, "notes_on_the_results": {"notes": ["Stiffness: no reliable result. The different strains' stresses disagree too much to give reliable elastic constants.", "A linear fit to the stresses all the same gives, in GPa, C₁₁ = 56.1, C₁₂ = 28.5, C₁₃ = 46.6, C₃₃ = 82.6, C₄₄ = 30.0, C₆₆ = 30.4 (atoms relaxed under strains of about 1%, x along a and y in the plane of a and b). Hill's mean of those gives a bulk modulus of 45.2 GPa and a shear modulus of 20.3 GPa. These numbers may be far off, and don't count as results."]}, "run_times": {"this_calculation": ["The learned potential PET-OMat, finite-difference Hessian to precondition DFT's relaxation, 4 runs (8 atoms): 9 to 10 s each on 4 vCPUs (Intel Xeon), summing to 39 s.", "VASP, r²SCAN relaxation in a fixed cell for the elastic constants, 4 runs (8 atoms, 11×11×11 k-mesh): from 14 min (2 steps) to 51 min (3 steps) on 32 vCPUs, summing to 1.8 h.", "Together these used 59 vCPU-hours."]}}